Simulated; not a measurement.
{"formula": "CmTaO4", "space_group": "C2/c", "property": "refractive index and optical absorption", "method": {"name": "r²SCAN by independent particles, moved to HSE06's gap, without excitons, local fields, phonons or spin–orbit coupling", "program": "dft", "known_error": "We have no test on magnets, and in our tests on 54 other crystals with direct gaps over 1.2 eV, it missed the refractive index measured below the gap by 3% on average."}, "notes": ["In a magnet one shift for all transitions is crude, and those within an ion's own shell, which colour many such crystals, are missing. If p, d or f levels of Cm form a band edge, spin–orbit coupling mixes them, which can brighten a weak or forbidden transition, though not one that parity forbids, and can shrink the spread between polarisations. r²SCAN misplaces the f levels of Cm, so the transitions from or to them are unreliable.", "Spin–orbit coupling, which is left out, narrows the band gap by an estimated 0.54 eV, and may move the onsets by as much.", "The onsets share the error of HSE06's gap. We have no test on such magnets, and in our tests on four magnetic dioxides of actinides HSE06 missed the measured gap by 0.3 eV on average.", "Coordinates of k are in the reciprocal axes of the conventional cell.", "The remaining notes are on the crystal's structure and ground state.", "Nearly all the compounds of Cm from which the hull is built are copies of like elements' compounds, so a missing competing phase is likelier than usual.", "In a wide-gap oxide of Ti, V, Nb, Ta, Mo or W, the gap in r²SCAN is typically 0 to 15% below the measured edge of absorption, by our tests.", "With spin–orbit coupling a gap in r²SCAN is usually too narrow, so it needn't be nearer the real one than the gap without.", "r²SCAN can choose the wrong magnetic order, or give one to a crystal that really has none."], "structure": {"cell": {"a": 7.139, "b": 11.247, "c": 5.12, "beta": 130.07}, "sites": [["Cm", "4e", 0, 0.132, 0.25], ["Ta", "4e", 0, 0.5996, 0.25], ["O", "8f", 0.1513, 0.2934, 0.6604], ["O", "8f", 0.2359, 0.4683, 0.2021]], "relaxed_in": "r²SCAN", "starting_structure": "a guess, made by putting other elements into another crystal's structure, with its cell estimated from like compounds, by learned potentials and a fit to DFT's volumes"}, "values": {"refractive_index_at_long_wavelengths": 2.07, "electronic_permittivity": 4.3, "refractive_index_at_589_nm": 2.11, "refractive_index_at_589_nm_by_polarisation": {"along b": 2.08, "at 55° from a": 2.09, "at 15° from c": 2.16}, "birefringence_at_long_wavelengths": 0.079, "birefringence_at_589_nm": 0.086, "abbe_number": 43, "onset_of_direct_absorption_at_1_per_μm_eV": 5.55, "onset_above_band_gap_eV": 0.13, "onset_of_direct_absorption_at_10_per_μm_eV": 5.75, "direct_absorption_at_589_nm_per_μm": 0, "efficiency_of_an_ideal_solar_cell_0.5_μm_thick_by_direct_absorption_percent": 0.0}, "ground_state": {"method": "r²SCAN", "program": "dft", "energy_above_hull_meV_per_atom": 0, "magnetic_order": "antiferromagnetic"}, "notes_on_the_results": {"notes": ["Every transition is moved up by 1.58 eV, which makes the least direct gap 5.53 eV, as in HSE06. The band gap in HSE06 is 5.42 eV, and without phonons nothing is absorbed between the two.", "The transition across r²SCAN's least direct gap, at a point near k = (0.06, 0, 0.4), is weak: its Kane energy 2|p|²/m is 0.14 eV, as a mean over polarisations. The first transition at that point whose mean Kane energy is 1 eV or more lies 1.74 eV higher.", "Some polarisation reaches 1 per μm at 5.53 eV, and at 5.63 eV all of them do, a spread of 0.10 eV. The first polarisation lies at 29° from c and the last along b, 90° apart.", "Up to 13 eV, the mean ε₂, smoothed by 0.1 eV, has peaks of 2.6 at 6.2 eV, 5.3 at 8.0 eV, 5.3 at 9.5 eV and 6.0 at 11.6 eV."]}, "run_times": {"this_property": ["HSE06 single point with band energies (12 atoms, 32 k-points, bands at 5 k-points, spin-polarised): 1.9 min on 16 vCPUs (Intel Xeon).", "r²SCAN single point with independent-particle optics, 2 runs (12 atoms, 256 k-points, spin-polarised): 1.8 min (1 k-point for the optics, 55 empty bands) and 8.4 min (69 empty bands, k·p interpolation between the k-points) on 16 vCPUs (Intel Xeon).", "Together these used 3.2 vCPU-hours."]}}